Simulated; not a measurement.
{"formula": "BaCu4SbP2", "space_group": "P4/mmm", "property": "plasma frequency and Fermi velocity", "method": {"name": "r²SCAN", "program": "The DFT code and BoltzTraP2 26.3.1", "known_error": "In our tests on 28 metals, its plasma frequencies missed the measured ones by 13% in the median and were mostly too high, most of all in the magnets Fe and FeSn, at 1.7 and 2.6 times the measured."}, "notes": ["BoltzTraP2 interpolated the bands from 135 irreducible k-points. The sums over the Fermi surface are at 300 K, without spin–orbit coupling. The plasma frequency is Drude's, unscreened. All electrons are taken to have one mean free path λ, which isn't calculated. Correlations that make electrons heavier are left out."], "values": {"plasma_frequency_eV": 3.98, "rms_fermi_velocity_1e5_m_per_s": 5.68, "resistivity_times_mean_free_path_1e-16_ohm_m2": 18.8, "lowest_plasma_frequency_eV": 2.34, "highest_plasma_frequency_eV": 4.58, "resistivity_times_mean_free_path_along_best_axis_1e-16_ohm_m2": 14.5, "resistivity_times_mean_free_path_along_worst_axis_1e-16_ohm_m2": 45.1}, "structure": {"cell": {"a": 4.017, "c": 9.4}, "sites": [["Ba", "1a", 0, 0, 0], ["Cu", "4i", 0, 0.5, 0.3131], ["Sb", "1b", 0, 0, 0.5], ["P", "2h", 0.5, 0.5, 0.1977]], "relaxed_in": "r²SCAN", "starting_structure": "a calculated one from the Alexandria database"}, "ground_state": {"method": "r²SCAN", "program": "dft", "energy_above_hull_meV_per_atom": 54, "magnetic_order": "none"}, "notes_on_the_results": {"notes": ["The plasma frequency is 4.58 eV in the ab plane and 2.34 along c, with a root mean square of 3.98. On their own k-mesh, these sums have 0.36 states per eV and atom at the Fermi level.", "The resistivity times λ is 14.5 × 10⁻¹⁶ Ω m² in the ab plane and 45.1 along c, with a harmonic mean of 18.8."]}, "run_times": {"this_property": ["r²SCAN single point with band energies, 2 runs (8 atoms, 294 k-points): 15 s (bands at 60 k-points) and 21 s (bands at 135 k-points) on 4 vCPUs.", "r²SCAN single point with band energies (8 atoms, 294 k-points, bands at 320 k-points): 12 s on 16 vCPUs (AMD EPYC).", "BoltzTraP2, band interpolation and Boltzmann transport, 2 runs (8 atoms, 5 bands): 4 s (60 irreducible k-points) and 5 s (135 irreducible k-points) on 4 vCPUs (Intel Xeon).", "Together these used 6.2 vCPU-minutes."]}}